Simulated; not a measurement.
{"formula": "Fe3Co", "space_group": "C2/m", "property": "relaxed structure and formation energy", "method": {"name": "r²SCAN", "program": "dft", "known_error": "On magnetic metals in our tests, it missed measured formation enthalpies by 0.08 eV per atom and volumes by 2% on average. Its competing phases and elements may have used any of our builds. Put on one zero, their energies agreed within 0.13 meV per atom in nine of ten, but about one magnetic run in fifty ended in another state."}, "notes": ["A learned potential took the relaxation's first steps, and DFT finished it. No distortion of lower symmetry was looked for, except any that an order of spins or orbitals brings, so the crystal may be unstable against one.", "The hull is built from a list of measured and predicted phases of these elements, in the same method. Most of those were relaxed by a learned potential and then loosely by DFT, which in a few left the potential's cell as it was.", "In our tests the cohesive energies of 22 transition metals missed by 0.4 eV per atom on average, and a compound carries its elements' errors in proportion.", "The states at the Fermi level are averaged over about 0.1 eV.", "A label such as Fe1 counts that element's sites, in the structure's order.", "The formation energy is relative to ferromagnetic bcc Fe and ferromagnetic fcc Co (lower in r²SCAN than its usual form).", "r²SCAN puts the magnetic metals Cr, Fe and Co too low in energy beside many of their compounds, so one that has been made can seem unstable, most of all where that element is among its competing phases. In our tests, the formation energies of CoSb, Co₂P, Zr₂Co, HfCo₂, FeGe, FeSi and Cr₃Si lay about 0.1 to 0.2 eV per atom above measured ones, but those of Pt's alloys with Cr or Fe (CrPt₃, FePt, FePt₃ and Fe₃Pt) lay about as far below.", "r²SCAN can give a metal moments that are too large, or that the real one lacks, and can choose the wrong order."], "structure": {"cell": {"a": 8.516, "b": 4.018, "c": 5.696, "beta": 109.65}, "sites": [["Fe", "2a", 0, 0, 0], ["Fe", "2c", 0, 0, 0.5], ["Fe", "4i", 0.2501, 0, 0.3704], ["Fe", "4i", 0.4978, 0, 0.753], ["Co", "4i", 0.2496, 0, 0.875]], "relaxed_in": "r²SCAN", "before_relaxation": {"source": "a calculated one from the Alexandria database", "space_group": "C2/m", "cell": {"a": 8.546, "b": 4.035, "c": 5.694, "beta": 109.48}, "sites": [["Fe", "2a", 0, 0, 0], ["Fe", "2c", 0, 0, 0.5], ["Fe", "4i", 0.2498, 0, 0.372], ["Fe", "4i", 0.4994, 0, 0.752], ["Co", "4i", 0.25, 0, 0.8737]]}}, "values": {"formation_energy_eV_per_atom": -0.102, "energy_above_hull_meV_per_atom": 29, "cohesive_energy_eV_per_atom": 4.78, "band_gap_eV": 0.0, "states_at_fermi_level_per_eV_per_atom": 0.34, "unenhanced_sommerfeld_coefficient_mJ_per_K2_per_mol_of_atoms": 0.81, "density_g_per_cm3": 8.2, "volume_Å3_per_atom": 11.47, "magnetic_order": "ferromagnetic", "kind_of_order_is_decided_in_this_method": true, "net_moment_μB_per_formula_unit": 9.8, "dimensions_of_bonding": 3, "is_polar": false, "nearest_neighbours_Å": {"Fe–Co": 2.44, "Fe–Fe": 2.44}, "neighbours": {"Fe1": "8 Fe (2 at 2.44, 4 at 2.45 and 2 at 2.85 Å) and 6 Co (2 at 2.46 and 4 at 2.84 Å)", "Fe2": "2 Co at 2.45 Å and 12 Fe (6 at 2.48, 4 at 2.84 and 2 at 2.85 Å)", "Fe3": "10 Fe (6 at 2.44 to 2.49 and 4 at 2.83 to 2.84 Å) and 4 Co (2 at 2.45, 1 at 2.82 and 1 at 2.88 Å)", "Fe4": "4 Co (1 at 2.44, 1 at 2.46 and 2 at 2.85 Å) and 10 Fe (6 at 2.45 to 2.48 and 4 at 2.80 to 2.90 Å)", "Co": "12 Fe (6 at 2.44 to 2.46 and 6 at 2.82 to 2.88 Å) and 2 Co at 2.46 Å"}, "lowest_mixture_of_other_formulas": [{"formula": "Fe5Co2", "space_group": "R-3m", "share_of_atoms": 0.583, "formation_energy_eV_per_atom": -0.146, "structure_is_from": "Alexandria"}, {"formula": "Fe4Co", "space_group": "I4/mmm", "share_of_atoms": 0.417, "formation_energy_eV_per_atom": -0.109, "structure_is_from": "Alexandria"}], "energy_above_that_mixture_meV_per_atom": 29}, "measured": ["Measured on Fe0.75Co0.25 (alloy, Im-3m): saturation moment per atom 2.45 μB (magnetization)."], "notes_on_the_results": {"notes": ["Another structure of this formula, one from the Materials Project in space group P4/mmm, lies 23 meV per atom below the crystal. That structure has a formation energy of −0.125 eV per atom and 11.5 Å³ per atom, and is listed with 4 atoms in its primitive cell. On its own mesh of k-points, that structure's gap is zero in r²SCAN."]}, "run_times": {"relaxation_and_ground_state": ["The learned potential PET-OMat, first guess at the structure, which DFT may not use (8 atoms): 7 s on 4 vCPUs (Intel Xeon).", "r²SCAN single point, 2 runs (8 atoms): 12 s (480 k-points, light settings) and 13 s (108 k-points, spin-polarised) on 4 vCPUs (AMD EPYC).", "r²SCAN single point, 45 runs (spin-polarised): from 8 s (8 atoms, 480 k-points, light settings) to 28 s (16 atoms, 270 k-points, light settings) on 16 vCPUs (AMD EPYC), summing to 12 min.", "r²SCAN relaxation, 6 runs (spin-polarised): from 17 s (8 atoms, 450 k-points, 4 steps) to 54 s (8 atoms, 480 k-points, 15 steps) on 16 vCPUs (AMD EPYC), summing to 3.1 min.", "r²SCAN single point with band energies, 2 runs (8 atoms, 972 k-points, bands at 307 k-points, spin-polarised): 24 s each on 16 vCPUs (AMD EPYC).", "Together these used 4.3 vCPU-hours."]}}